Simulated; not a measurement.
{"formula": "Li2HgAlF8", "space_group": "Cmmm", "property": "orbital make-up of the electronic states", "method": {"name": "r²SCAN, with Löwdin's projections of the states", "program": "our DFT code", "known_error": "In our tests on 61 crystals, our DFT code and VASP agreed within 0.05 eV on a centre and 1 point on a share nine times in ten, but another choice of orbitals often changes a share by 10 to 60% of itself, and typically moves a centre by 0.1 eV, or by 0.3 for an early metal's d and 0.7 for a metal's p."}, "notes": ["Our DFT code projects the states on free atoms' orbitals, made orthogonal by Löwdin's method, and our own script averages over energy, so counts and shares are approximate.", "A shell's centre is the mean energy of the middle 80% of its filled states, over all its element's atoms, and its marks are the means around their 10% and 90% points. Its count includes its share of the bonds, so a formally empty shell has one too.", "What a shell has below the lowest energy that is counted, as in the 2s bands of N, O and F, is left out, so its count can be short.", "Energies are from the valence-band top, and states are counted down to −12 eV, or −17 for Hg 5d. A shell may have gaps between its marks, so its centre is a mean and needn't be a level. Weight in a distant band can pull a mark far out, and the centre too.", "The shares of the highest filled and the lowest empty state are means over any states that are degenerate with them. Those within 0.3 eV can differ, since a flatter band nearby can outweigh that state.", "The rest of the states lies in shells that aren't named, such as most elements' outer s, or in no orbital, as between the atoms. Most metals' empty p shells aren't projected on, so their neighbours' counts and shares take in part of that weight.", "These states are calculated without spin–orbit coupling, which would split Hg 5d.", "The remaining notes are on the crystal's structure and ground state.", "r²SCAN can choose the wrong magnetic order, or give one to a crystal that really has none."], "caution": "The crystal's structure or ground state is in some doubt; see the notes after the results.", "structure": {"cell": {"a": 6.368, "b": 6.497, "c": 6.444}, "sites": [["Li", "4k", 0, 0, 0.2884], ["Hg", "2b", 0.5, 0, 0], ["Al", "2c", 0.5, 0, 0.5], ["F", "4g", 0.1827, 0, 0], ["F", "4h", 0.2204, 0, 0.5], ["F", "8n", 0, 0.306, 0.2929]], "relaxed_in": "r²SCAN", "starting_structure": "a calculated one from the Alexandria database"}, "values": {"filled_shells": {"Hg 5d": {"electrons_per_atom": 9.5, "centre_eV": -4.81, "lower_mark_eV": -6.0, "upper_mark_eV": -1.4}, "Al 3p": {"electrons_per_atom": 0.5, "centre_eV": -3.34, "lower_mark_eV": -4.9, "upper_mark_eV": -1.9}, "F 2p": {"electrons_per_atom": 5.7, "centre_eV": -2.2, "lower_mark_eV": -4.6, "upper_mark_eV": -0.7}}, "shares_within_0.3_eV_of_the_valence_band_top_percent": {"F 2p": 75, "Hg 5d": 23, "the rest": 2}, "shares_within_0.3_eV_of_the_conduction_band_bottom_percent": {"F 2p": 65, "Hg 5d": 31, "the rest": 4}, "shares_of_the_highest_filled_state_percent": {"F 2p": 72, "Hg 5d": 26, "the rest": 2}, "shares_of_the_lowest_empty_state_percent": {"F 2p": 62, "Hg 5d": 32, "the rest": 6}}, "ground_state": {"method": "r²SCAN", "program": "our DFT code", "energy_above_hull_meV_per_atom": 29, "magnetic_order": "antiferromagnetic"}, "notes_on_the_results": {"notes": ["The remaining notes are on the crystal's structure and ground state.", "Where a spin is spread over several atoms, as here, the gap in r²SCAN was typically about half of HSE06's in our tests."]}, "run_times": {"this_property": ["Our DFT code, r²SCAN single point with density of states (24 atoms, 112 k-points, 768-point k-mesh for the density of states, spin-polarised): 1.8 min on 16 vCPUs (Intel Xeon)."]}}